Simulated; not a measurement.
{"formula": "Y2Co3Si5", "space_group": "C2/c", "property": "surface energy and work function", "of": {"face": "(1 2 -1)", "termination": "Y2Co3Si5, with Y2Co3Si5 at 1.97 Å beneath it as cut"}, "method": {"name": "r²SCAN on a slab", "program": "dft", "known_error": "In our r²SCAN tests on four faces of Fe and Ni, work functions were 0.25 to 1.0 eV too low, and Fe's mean surface energy matched measurement; other magnets' are untested."}, "notes": ["The slab was started in the crystal's magnetic order, and no other was tried at the face.", "The surface stress is rough: in our test on one face of a metal, it went from 0.8 to 1.9 N/m with the mesh and the thickness.", "The moments are sizes, for each element's outermost atoms, however deep those lie. Each is within a sphere whose radius is about 0.4 of its atom's shortest bond, so a change in that bond at the face changes the value by that alone.", "The slab is bare and stoichiometric. A learned potential (PET-OMat) chose its cut and starting positions, from which r²SCAN relaxed it, with its middle held. A reconstruction may have been missed, and no other thickness was tried.", "The remaining notes are on the crystal's structure and ground state.", "r²SCAN can give a metal moments that are too large, or that the real one lacks, and can choose the wrong order."], "caution": "The crystal's structure or ground state is in some doubt; see the notes after the results.", "values": {"surface_energy_J_per_m2": 1.8, "work_function_eV": 4.19, "tensile_surface_stress_averaged_over_directions_N_per_m": 1.7, "outer_atoms_move_out_from_slab_middle_A": {"Si": {"least": -0.01, "greatest": 0.22}, "Co": {"least": -0.3, "greatest": -0.06}, "Y": -0.03}, "moment_within_spheres_of_topmost_atoms_μB": {"Co": 1.0}, "their_moment_within_spheres_in_the_crystal_μB": {"Co": 0.11}}, "structure": {"cell": {"a": 10.7, "b": 11.362, "c": 5.488, "beta": 118.67}, "sites": [["Y", "8f", 0.2344, 0.135, 0.2364], ["Co", "4e", 0, 0.5045, 0.25], ["Co", "8f", 0.0996, 0.1374, 0.6273], ["Si", "4e", 0, 0.0118, 0.25], ["Si", "4e", 0, 0.2676, 0.25], ["Si", "4e", 0, 0.7163, 0.25], ["Si", "8f", 0.1608, 0.4001, 0.1632]], "relaxed_in": "r²SCAN", "starting_structure": "a calculated one from the Materials Project", "slab": {"atoms": 120, "thickness_A": 11.8, "surface_cell": {"a": 9.39, "b": 15.8, "gamma": 91.5}}}, "ground_state": {"method": "r²SCAN", "program": "dft", "energy_above_hull_meV_per_atom": 0, "magnetic_order": "antiferromagnetic", "kind_of_order_is_decided_in_this_method": false}, "notes_on_the_results": {"notes": ["The cut breaks 18.9 Y–Si (2.84 to 3.14 Å), 10.8 Co–Si (2.24 to 2.69 Å), 9.4 Y–Co (2.94 to 3.17 Å), 2.7 Si–Si (2.47 to 2.50 Å) and 1.3 Co–Co (2.75 Å) bonds per nm², for the two new faces together.", "The remaining notes are on the crystal's structure and ground state.", "The magnetic order is undecided, since the lowest states are too close to rank with confidence."]}, "run_times": {"this_property": ["The learned potential PET-OMat, first guess at the structure, which DFT may not use (40 atoms): 7 s on 4 vCPUs (AMD EPYC).", "The learned potential PET-OMat, screening and relaxations of candidate slabs, 5 runs: from 9 s (at most 96 atoms) to 3.4 min (at most 150 atoms, 8 faces) on 16 vCPUs (Intel Xeon), summing to 9.0 min.", "r²SCAN relaxation in a fixed cell, 5 runs (spin-polarised, cell with vacuum): from 2.8 min (40 atoms, 28 k-points, 5 steps) to 18 min (80 atoms, 21 k-points, 8 steps) on 16 vCPUs (Intel Xeon), summing to 49 min.", "r²SCAN single point, 7 runs (spin-polarised): from 3.1 min (40 atoms, 360 k-points) to 13 min (80 atoms, 40 k-points, cell with vacuum) on 16 vCPUs (Intel Xeon), summing to 53 min.", "Together these used 30 vCPU-hours.", "These runs were for 4 cuts of its faces together."]}}